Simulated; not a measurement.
{"formula": "C12H20Ge2O2", "space_group": "P2_1/c", "property": "electric field gradients and quadrupole couplings", "method": {"name": "r²SCAN+rVV10", "program": "dft", "known_error": "In our tests on 74 crystals, 83 quadrupole couplings of various elements lay typically 10% from the measured ones, and within 25% four times in five, though small ones can be far off."}, "notes": ["The gradients are for atoms at rest. Vzz is the tensor's principal value of largest size. A coupling is the size of eQVzz/h, for the isotope's tabulated quadrupole moment Q (Stone, IAEA, INDC(NDS)-0833, 2021). A site's number counts its element's sites in the structure's order.", "Our tests had no ²H. Where water or a CH₃, NH₃ or NH₄ group turns, a measured coupling is an average, and can be far smaller."], "caution": "The crystal's structure or ground state is in some doubt; see the notes after the results.", "values": {"sites": {"Ge": {"Vzz_1e21_V_per_m2": 6.05, "asymmetry": 0.02, "isotope": "73Ge", "quadrupole_coupling_size_MHz": 28.7, "highest_NQR_line_MHz": 4.78}, "H1": {"Vzz_1e21_V_per_m2": 2.96, "asymmetry": 0.02, "isotope": "2H", "quadrupole_coupling_size_MHz": 0.204, "highest_NQR_line_MHz": 0.154}, "H2": {"Vzz_1e21_V_per_m2": 2.87, "asymmetry": 0.02, "isotope": "2H", "quadrupole_coupling_size_MHz": 0.198, "highest_NQR_line_MHz": 0.15}, "H3": {"Vzz_1e21_V_per_m2": 2.87, "asymmetry": 0.02, "isotope": "2H", "quadrupole_coupling_size_MHz": 0.199, "highest_NQR_line_MHz": 0.15}, "H4": {"Vzz_1e21_V_per_m2": 2.9, "asymmetry": 0.02, "isotope": "2H", "quadrupole_coupling_size_MHz": 0.2, "highest_NQR_line_MHz": 0.151}, "H5": {"Vzz_1e21_V_per_m2": 2.64, "asymmetry": 0.04, "isotope": "2H", "quadrupole_coupling_size_MHz": 0.183, "highest_NQR_line_MHz": 0.139}, "H6": {"Vzz_1e21_V_per_m2": 2.84, "asymmetry": 0.02, "isotope": "2H", "quadrupole_coupling_size_MHz": 0.197, "highest_NQR_line_MHz": 0.149}, "H7": {"Vzz_1e21_V_per_m2": 2.88, "asymmetry": 0.03, "isotope": "2H", "quadrupole_coupling_size_MHz": 0.199, "highest_NQR_line_MHz": 0.15}, "H8": {"Vzz_1e21_V_per_m2": 2.9, "asymmetry": 0.02, "isotope": "2H", "quadrupole_coupling_size_MHz": 0.201, "highest_NQR_line_MHz": 0.151}, "H9": {"Vzz_1e21_V_per_m2": 2.87, "asymmetry": 0.02, "isotope": "2H", "quadrupole_coupling_size_MHz": 0.199, "highest_NQR_line_MHz": 0.15}, "H10": {"Vzz_1e21_V_per_m2": 2.85, "asymmetry": 0.02, "isotope": "2H", "quadrupole_coupling_size_MHz": 0.197, "highest_NQR_line_MHz": 0.149}, "C1": {"Vzz_1e21_V_per_m2": 4.02, "asymmetry": 0.48}, "C2": {"Vzz_1e21_V_per_m2": -0.178, "asymmetry": 0.07}, "C3": {"Vzz_1e21_V_per_m2": 3.67, "asymmetry": 0.48}, "C4": {"Vzz_1e21_V_per_m2": -0.1, "asymmetry": 0.48}, "C5": {"Vzz_1e21_V_per_m2": 4.79, "asymmetry": 0.21}, "C6": {"Vzz_1e21_V_per_m2": -0.178, "asymmetry": 0.62}, "O": {"Vzz_1e21_V_per_m2": -19.5, "asymmetry": 0.4, "Vzz_axis": "at 90° to its shortest bond (to C)", "isotope": "17O", "quadrupole_coupling_size_MHz": 12.1, "highest_NQR_line_MHz": 3.52}}}, "structure": {"cell": {"a": 6.681, "b": 10.928, "c": 11.616, "beta": 121.83}, "sites": [["Ge", "4e", 0.1787, 0.2185, 0.2466], ["H", "4e", -0.0187, 0.7271, 0.605], ["H", "4e", 0.032, 0.0955, 0.5914], ["H", "4e", 0.1066, 0.6347, 0.1912], ["H", "4e", 0.2136, 0.7247, 0.7773], ["H", "4e", 0.2776, 0.5647, 0.4276], ["H", "4e", 0.2877, 0.0586, 0.7504], ["H", "4e", 0.3151, 0.1409, 0.6278], ["H", "4e", 0.479, 0.0726, 0.4246], ["H", "4e", 0.38, 0.6823, 0.1214], ["H", "4e", 0.521, 0.2242, 0.4887], ["C", "4e", 0.0659, 0.0925, 0.105], ["C", "4e", 0.0554, 0.7267, 0.2022], ["C", "4e", 0.1489, 0.5408, 0.4542], ["C", "4e", 0.2056, 0.1277, 0.6708], ["C", "4e", 0.2253, 0.0545, 0.0591], ["C", "4e", 0.4826, 0.1689, 0.4012], ["O", "4e", 0.4183, 0.1043, 0.106]], "relaxed_in": "r²SCAN+rVV10", "starting_structure": "a measured one from the Crystallography Open Database"}, "ground_state": {"method": "r²SCAN+rVV10", "program": "dft", "energy_above_hull_meV_per_atom": 193, "magnetic_order": "none"}, "notes_on_the_results": {"notes": ["By Löwdin's projections, O's p orbital along the axis of Vzz holds 1.87 electrons, and the two across it 1.41 each on average. These counts move charge from anions to cations, so they compare only between sites with like neighbours, and to about 0.03 electron. In our tests such counts followed large changes of a gradient, but not always those of about 10%.", "The remaining notes are on the crystal's structure and ground state.", "In our tests on crystals of molecules, so narrow a gap in r²SCAN+rVV10 was typically 25 to 40% narrower than HSE06's, which may itself be too narrow."]}, "run_times": {"this_property": ["r²SCAN+rVV10 single point with electric field gradients (72 atoms, 60 k-points): 39 s on 16 vCPUs (Intel Xeon).", "r²SCAN+rVV10 single point (72 atoms, 60 k-points): 25 s on 16 vCPUs (AMD EPYC).", "Together these used 17 vCPU-minutes."]}}